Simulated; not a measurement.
{"formula": "Mn2CuSn2", "space_group": "Pmma", "property": "magnetic ground state among collinear orders", "method": {"name": "r²SCAN", "program": "dft", "known_error": "On metals of V to Ni other than oxides and halides in our tests, it told rightly whether a magnet has a net moment or is an antiferromagnet in 82 of 96, made strong magnets' net moments 14% too large on average, and gave moments to 13 of 22 that have no magnetic order. Its competing phases and elements may have used any of our builds. Put on one zero, their energies agreed within 0.13 meV per atom in nine of ten, but about one magnetic run in fifty ended in another state."}, "notes": ["The moments are spins alone, and a site's is that within a sphere whose radius is about 0.4 of its atom's shortest bond.", "A label such as Mn1 counts that element's sites, in the structure's order.", "The values with spin–orbit coupling rest on a further run, with no atom moved and the spins started along c. All the others leave it out.", "r²SCAN puts grey tin, the reference for Sn, about 0.1 eV per atom too far below white tin, the metal (against the real difference in Mehl et al., arXiv:2010.07168). So a metal's formation energy can be about 0.1 eV too high for each Sn atom, as our fit to measured intermetallics also finds, with a wide scatter. That changes its energy above the hull only where elemental Sn is a competing phase.", "Plain r²SCAN's moments in the antiferromagnetic metals that we tested were about right where the measured ones are large, but 1 to 2 μB too high where those are about 2 μB or less. Plain r²SCAN also gives moments, small or large, to many metals that have no magnetic order.", "r²SCAN's large moments on Mn made several metals' volumes over 5% too large in our tests."], "caution": "Some of these results are doubtful; see the notes after them.", "values": {"magnetic_order": "antiferromagnetic", "kind_of_order_is_decided_in_this_method": false, "net_moment_μB_per_formula_unit": 0.0, "site_moments_μB": {"Mn1": [3.29, -3.29], "Mn2": [3.52, -3.52], "Sn1": [0.07, -0.07], "Sn2": [0.13, -0.13]}, "with_spin_orbit": {"sizes_of_spin_moments_μB": {"Mn": {"from": 3.28, "to": 3.52}}}, "without_it_on_the_same_k_points": {"sizes_of_spin_moments_μB": {"Mn": {"from": 3.28, "to": 3.52}}}, "list_of_orders": [{"order": "the ground state's order (spins opposed in none of the Mn1–Mn1 pairs at 2.69 Å, none of the Mn1–Mn2 pairs at 2.95 Å and all of the Mn2–Mn2 pairs at 3.59 Å)", "energy_meV_per_magnetic_atom": -4.9}, {"order": "spins opposed in none of the Mn1–Mn1 pairs at 2.69 Å, half of the Mn1–Mn2 pairs at 2.95 Å and all of the Mn2–Mn2 pairs at 3.59 Å", "energy_meV_per_magnetic_atom": -3.3}, {"order": "parallel spins", "energy_meV_per_magnetic_atom": 0}, {"order": "spins opposed in all of the Mn1–Mn1 pairs at 2.69 Å, half of the Mn1–Mn2 pairs at 2.95 Å and none of the Mn2–Mn2 pairs at 3.59 Å", "energy_meV_per_magnetic_atom": 29}]}, "structure": {"cell": {"a": 5.396, "b": 4.318, "c": 7.601}, "sites": [["Mn", "2a", 0, 0, 0], ["Mn", "2e", 0.25, 0, 0.351], ["Cu", "2d", 0, 0.5, 0.5], ["Sn", "2e", 0.25, 0, 0.6951], ["Sn", "2f", 0.25, 0.5, 0.1302]], "relaxed_in": "r²SCAN", "starting_structure": "a calculated one from the Open Quantum Materials Database"}, "ground_state": {"method": "r²SCAN", "program": "dft", "energy_above_hull_meV_per_atom": 76}, "notes_on_the_results": {"notes": ["By their coarse meshes of k-points, the list's energies can be several meV off.", "The magnetic order is undecided, since the lowest states are too close to rank with confidence. One of them has a net moment of 3.2 μB per formula unit, and the values are for another. Spins are parallel out to 2.99 Å, and opposed in all of the Mn2–Mn2 pairs at 3.52 Å and in none of the Mn1–Mn1 pairs at 4.32 Å. The spins form (001) layers 2.3 to 2.7 Å apart, three up and three down.", "This is the lowest state found from 15 collinear starts. The list's distances and energies, per Mn, are from rougher runs with fewer k-points, on the structure relaxed from parallel spins. With the two compared states relaxed and with the full k-points, this state lies 14.2 meV per Mn below parallel spins. The list leaves out further states, from +24 up."]}}